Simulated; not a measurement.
{"formula": "AcCrOSe2", "space_group": "C2/m", "property": "relaxed structure and formation energy", "method": {"name": "r²SCAN", "program": "dft", "known_error": "On magnetic metals in our tests, it missed measured formation enthalpies by 0.08 eV per atom and volumes by 2% on average."}, "notes": ["A learned potential took the relaxation's first steps, and DFT finished it. No distortion of lower symmetry was looked for, except any that an order of spins or orbitals brings, so the crystal may be unstable against one.", "The values with spin–orbit coupling rest on a further run, with no atom moved and the spins started along c. All the others leave it out.", "The hull is built from a list of measured and predicted phases of these elements, in the same method. Most of those were relaxed by a learned potential and then loosely by DFT, which in a few left the potential's cell as it was.", "In our tests the cohesive energies of 22 transition metals missed by 0.4 eV per atom on average, and a compound carries its elements' errors in proportion.", "A label such as Cr1 counts that element's sites, in the structure's order.", "Our list of phases has no other structure of this formula, so none was compared.", "Actinium has no stable isotope, so this crystal is radioactive.", "r²SCAN can give a metal moments that are too large, or that the real one lacks, and can choose the wrong order."], "caution": "Some of these results are doubtful; see the notes after them.", "values": {"formation_energy_eV_per_atom": -2.148, "energy_above_hull_meV_per_atom": 0, "cohesive_energy_eV_per_atom": 5.13, "band_gap_eV": 0.0, "states_at_fermi_level_per_eV_per_atom": 0.08, "unenhanced_sommerfeld_coefficient_mJ_per_K2_per_mol_of_atoms": 0.19, "density_g_per_cm3": 7.41, "volume_Å3_per_atom": 20.31, "magnetic_order": "antiferromagnetic", "kind_of_order_is_decided_in_this_method": false, "net_moment_μB_per_formula_unit": 0.0, "formation_energy_with_spin_orbit_eV_per_atom": -2.145, "band_gap_with_spin_orbit_eV": 0.0, "states_at_fermi_level_with_spin_orbit_per_eV_per_atom": 0.08, "dimensions_of_bonding": 3, "is_polar": false, "nearest_neighbours_Å": {"Cr–O": 1.99, "Ac–O": 2.47, "Cr–Se": 2.57}, "neighbours": {"Cr1": "6 Se (4 at 2.57 and 2 at 2.63 Å) [CrSe₆ octahedron, angles 79 to 101°]", "Cr2": "2 O at 1.99 Å (180° apart) and 4 Se at 2.64 Å [CrO₂Se₄ octahedron, angles 83 to 97°]", "Ac": "3 O (2 at 2.47 and 1 at 2.54 Å) and 6 Se (1 at 3.23, 3 at 3.27 and 2 at 3.40 Å) [1 more Se at 4.02 Å]", "O": "1 Cr at 1.99 Å and 3 Ac (2 at 2.47 and 1 at 2.54 Å)", "Se1": "3 Cr (1 at 2.63 and 2 at 2.64 Å) and 3 Ac (1 at 3.27 and 2 at 3.40 Å)", "Se2": "2 Cr at 2.57 Å (101° apart) and 3 Ac (1 at 3.23 and 2 at 3.27 Å)"}, "shortest_distances_of_other_pairs_Å": {"Cr–Ac": 3.7, "Ac–Ac": 3.96, "Cr–Cr": 3.96}, "lowest_mixture_of_other_formulas": [{"formula": "Ac2Se3", "space_group": "Pnma", "share_of_atoms": 0.333, "formation_energy_eV_per_atom": -2.378, "structure_is_by_analogy": true}, {"formula": "Cr2O3", "space_group": "R-3c", "share_of_atoms": 0.333, "formation_energy_eV_per_atom": -2.435, "structure_is_from": "the Materials Project"}, {"formula": "AcCrSe3", "space_group": "Pnma", "share_of_atoms": 0.333, "formation_energy_eV_per_atom": -1.624, "structure_is_by_analogy": true}], "energy_above_that_mixture_meV_per_atom": -2}, "structure": {"cell": {"a": 12.062, "b": 3.965, "c": 8.494, "beta": 90.6}, "sites": [["Cr", "2a", 0, 0, 0], ["Cr", "2d", 0, 0.5, 0.5], ["Ac", "4i", 0.2286, 0, 0.699], ["O", "4i", 0.3391, 0, 0.4459], ["Se", "4i", 0.0429, 0, 0.3037], ["Se", "4i", 0.3662, 0, 0.0274]], "relaxed_in": "r²SCAN", "before_relaxation": {"source": "a guess, made by putting other elements into another crystal's structure, and relaxing or resizing it with learned potentials", "space_group": "C2/m", "cell": {"a": 12.032, "b": 3.975, "c": 8.498, "beta": 90.39}, "sites": [["Cr", "2a", 0, 0, 0], ["Cr", "2d", 0, 0.5, 0.5], ["Ac", "4i", 0.2282, 0, 0.6987], ["O", "4i", 0.3388, 0, 0.446], ["Se", "4i", 0.0428, 0, 0.3041], ["Se", "4i", 0.3658, 0, 0.0268]]}}, "notes_on_the_results": {"notes": ["The states at the Fermi level are averaged over about 0.1 eV. Its bands overlap so little that this average may be what gives it most of them, so they and the Sommerfeld coefficient are only rough.", "Through its 6 Se, Cr1 shares faces with 2 Ac, edges with 2 Cr and 4 Ac, and corners with 4 Cr (Cr–Se–Cr 126°) and 4 Ac. Through its 2 O and 4 Se, Cr2 shares faces with 2 Ac, edges with 2 Cr and 4 Ac, and corners with 4 Cr (Cr–Se–Cr 126°) and 4 Ac. Through its 3 O and 6 Se, Ac shares faces with 2 Cr and 2 Ac, edges with 4 Cr and 4 Ac, and corners with 4 Cr and 4 Ac.", "The formation energy is relative to antiferromagnetic bcc Cr, fcc Ac, O₂ molecules and trigonal Se.", "The relaxed crystal is itself among the listed phases, one built by analogy with a form of LuCrOSe₂.", "The magnetic order is undecided, since the lowest states are too close to rank with confidence.", "It has no gap, as the valence and conduction bands overlap, by at least 0.17 eV.", "With spin–orbit coupling it has no gap, as the valence and conduction bands overlap by at least 0.13 eV. Without it there is none, as they overlap by at least 0.17 eV. The two overlaps come from different k-points, so a change in them needn't all be the coupling's.", "Its bands, in r²SCAN, touch or overlap only slightly, and that functional can close a real gap."]}, "run_times": {"relaxation_and_ground_state": ["The learned potential PET-OMat, first guess at the structure, which DFT may not use (10 atoms): 9 s on 4 vCPUs (Intel Xeon).", "r²SCAN single point, 2 runs (10 atoms): 20 s (162 k-points, light settings) and 45 s (48 k-points, spin-polarised) on 4 vCPUs.", "r²SCAN single point, 15 runs (spin-polarised): from 13 s (10 atoms, 162 k-points, light settings) to 74 s (20 atoms, 216 k-points) on 16 vCPUs, summing to 9.8 min.", "r²SCAN relaxation (10 atoms, 240 k-points, spin-polarised, 7 steps): 2.3 min on 16 vCPUs (AMD EPYC).", "r²SCAN single point with band energies, 2 runs (20 atoms, 216 k-points, spin-polarised): 1.8 min (bands at 26 k-points) and 2.4 min (bands at 180 k-points) on 16 vCPUs (AMD EPYC).", "r²SCAN single point with density of states (20 atoms, 48 k-points, 384-point k-mesh for the density of states, spin-polarised): 85 s on 16 vCPUs (AMD EPYC).", "r²SCAN+SOC single point with density of states (20 atoms, 48 k-points, 384-point k-mesh for the density of states): 16 min on 16 vCPUs (AMD EPYC).", "r²SCAN+SOC single point with band energies (20 atoms, 48 k-points, bands at 12 k-points): 6.2 min on 16 vCPUs (AMD EPYC).", "Together these used 11 vCPU-hours."]}}